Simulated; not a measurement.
{"property": "how strain changes a hop's barrier", "host": "rock-salt TaC", "formula": "TaC", "defect": "B on a site of C paired with a vacancy of C", "symbol": "B_C–v_C", "method": "Plane-wave PAW DFT, in a supercell of 128 sites with 4×4×4 k-points, Methfessel–Paxton smearing of 0.2 eV and the defect's own symmetry, at 0 K and without vibrations, dispersion or spin–orbit coupling. The starts are the lowest form and the highest saddle of the lowest path for long-range travel that a search with elastic bands had found in r²SCAN, without strain and with an older build. That path keeps the vacancy within 4.5 Å of the guest. PBEsol relaxed the atoms to 0.005 eV/Å without strain, and to 0.01 at each strain of the series. The saddle, to twice those forces, came from a minimum-mode search on 2×2×2 k-points that tested its curvature and order once but not its ends, and was mostly followed by relaxations across that mode and our own Newton steps along it. r²SCAN and RPBE each moved the atoms again, without strain. Each method has its own lattice and elastic constants, and its cutoff's middle is 390 eV in PBEsol, 450 eV in r²SCAN and 390 eV in RPBE. Each relaxed cell was searched for lower electronic states of that symmetry. A strained one starts from the unstrained structure and magnetic order, so another form may come lower under strain. Dipoles come from the stress less the perfect supercell's, averaged over the defect's own symmetry.", "known_error": "This kind missed its check against measurements. The main methods missed five measured migration volumes, all small and four of them in metals, by 93% of their mean size on average, and one in its sign. PBEsol came within 15% on average of ten activation volumes of diffusion in Cu, Ag, Au and Al, but those are mostly the vacancy's formation. Five interstitials' anisotropies at rest in bcc metals came within 4% on average, though four were measured only as one range. No compound or saddle's anisotropy was checked. The k-mesh suits the barrier and the migration volume, in which its error mostly cancels, but is coarse for each state's own relaxation volume and dipole. ", "definitions": "Strain and stress are positive in tension. The conventional cell's a lies along x and its b in the plane of x and y, and tensors are listed as xx, yy, zz, yz, xz and xy. The elastic dipole is minus the formation energy's slope in the strain, with the atoms' chemical potentials fixed. The relaxation volume is that energy's slope in the pressure, where 1 Å³ is 6.24 meV/GPa. It's the crystal's change of volume at a fixed number of sites. An atom's listed neighbours are only its nearest, and may leave out bonds that are over about a tenth longer. So these volumes and the series leave out the new site that a vacancy's atom may take elsewhere, which its formation volume and enthalpy would include. The barrier is the saddle's energy over the lowest form's, which needn't lie beside it, and leaves out the defect's formation. The migration dipole is the saddle's less the mean over the lowest form's orientations, and a positive migration volume means that pressure raises the barrier. Under biaxial strain the crystal is a film on the named plane with a free face, and under uniaxial stress a bar along the named direction with free sides, both by linear elasticity. Slopes are for the printed orientation under each equivalent plane or direction. The series takes at each sign the one that lowers the energy most, as if the defect could turn, and does so for the form and the saddle separately, so it gives the easiest copy of this hop, which needn't be enough for long-range travel. The barrier's slopes hold only while a strain splits the lowest form's orientations by less than kT.", "notes": ["Another saddle on the path lay within 0.15 eV of this one, and could become the highest under strain.", "Another form lay within 0.15 eV of the lowest, and could fall below it under strain."], "host_crystal": {"space_group": "Fm-3m", "a_b_c_Å": {"PBEsol": [4.439, 4.439, 4.439], "r²SCAN": [4.462, 4.462, 4.462], "RPBE": [4.495, 4.495, 4.495]}, "volume_per_atom_Å3": {"PBEsol": 10.93, "r²SCAN": 11.1, "RPBE": 11.36}, "bulk_modulus_GPa": {"PBEsol": 341, "r²SCAN": 336, "RPBE": 310}, "elastic_constants_in_PBEsol_GPa": {"C11": 774, "C12": 125, "C44": 185}}, "lowest_form": {"structure_in_PBEsol": {"point_group_within_0.04_Å": "4mm", "in_words": "One B has 6 Ta at 2.17 to 2.24 Å, and lies on a site of C, which in the perfect crystal has 6 neighbours at a mean 2.22 Å. A site of C, which in the perfect crystal has 6 neighbours at a mean 2.22 Å, is empty, with 6 Ta at 2.25 to 2.29 Å from its middle.", "nearest_atoms_Å": ["B 0.00 0.00 -2.21", "Ta 0.00 0.00 -0.04", "Ta -2.24 0.00 -2.22", "Ta 0.00 0.00 -4.45", "Ta 0.00 2.24 -2.22", "Ta 0.00 -2.24 -2.22", "Ta 2.24 0.00 -2.22", "Ta 0.00 2.29 2.21", "Ta -2.29 0.00 2.21", "Ta 2.29 0.00 2.21", "Ta 0.00 -2.29 2.21", "Ta 0.00 0.00 4.50"]}, "Bader_charges_and_volumes_in_PBEsol": "B -1.53 e and 10.7 Å³; the perfect host's C -1.86 e and 10.9 Å³; the perfect host's Ta +1.86 e and 10.9 Å³", "elastic_dipole_eV": {"PBEsol": [0.3, 0.3, 0.3, 0.0, 0.0, 0.0], "r²SCAN": [0.5, 0.5, 0.4, 0.0, 0.0, 0.0], "RPBE": [0.9, 0.9, 0.7, 0.0, 0.0, 0.0]}, "relaxation_volume_Å3": {"PBEsol": 0.1, "r²SCAN": 0.2, "RPBE": 0.4}}, "saddle": {"structure_in_PBEsol": {"point_group_within_0.04_Å": "1", "in_words": "One B lies between the sites, with 1 C at 1.78 Å and 3 Ta at 2.02 to 2.19 Å. A site of C, which in the perfect crystal has 6 neighbours at a mean 2.22 Å, is empty, with 4 Ta at 2.21 to 2.29 Å and 2 Ta at 2.48 to 2.51 Å from its middle. A site of C, which in the perfect crystal has 6 neighbours at a mean 2.22 Å, is empty, with 6 Ta at 2.23 to 2.38 Å from its middle. The host's other largest moves are Ta by 0.37 Å and Ta by 0.34 Å.", "nearest_atoms_Å": ["B -0.43 -0.19 0.51", "C -0.88 1.01 1.75", "Ta -1.03 1.48 -0.46", "Ta -0.96 -1.22 2.22", "Ta 1.40 -1.09 -0.26", "Ta -3.10 -0.99 -0.23", "Ta 1.32 1.17 1.97", "Ta -0.87 -0.99 -2.50", "Ta -0.90 -3.29 -0.25", "Ta 3.60 1.21 -0.26", "Ta 1.33 1.22 -2.55", "Ta 1.34 3.51 -0.27"]}, "Bader_charges_and_volumes_in_PBEsol": "B -0.64 e and 9.8 Å³", "elastic_dipole_eV": {"PBEsol": [2.9, 14.4, 8.2, -11.8, -0.4, -3.4], "r²SCAN": [3.3, 14.4, 8.3, -11.7, 0.3, -3.4], "RPBE": [4.1, 14.7, 8.9, -11.3, 0.1, -3.3]}, "relaxation_volume_Å3": {"PBEsol": 4.0, "r²SCAN": 4.1, "RPBE": 4.8}}, "hop": {"largest_moves_between_its_ends": "B by (1.1, 1.1, 1.4) Å", "barrier_eV": {"PBEsol": 4.09, "r²SCAN": 4.33, "RPBE": 4.01}, "migration_dipole_eV": {"PBEsol": [2.7, 14.1, 7.9, -11.8, -0.4, -3.4], "r²SCAN": [2.8, 14.0, 7.8, -11.7, 0.3, -3.4], "RPBE": [3.3, 13.9, 8.0, -11.3, 0.1, -3.3]}, "migration_volume_Å3": {"PBEsol": 3.9, "r²SCAN": 3.9, "RPBE": 4.3}, "slopes_of_the_barrier": {"meV_per_%_of_biaxial_strain": {"(0 0 1)": {"PBEsol": -142, "r²SCAN": -141, "RPBE": -143}, "(0 1 0)": {"PBEsol": -60, "r²SCAN": -57, "RPBE": -64}, "(1 0 0)": {"PBEsol": -212, "r²SCAN": -208, "RPBE": -208}}, "meV_per_%_of_strain_under_uniaxial_stress": {"[1 0 0]": {"PBEsol": 4, "r²SCAN": 5, "RPBE": 0}, "[0 1 0]": {"PBEsol": -126, "r²SCAN": -124, "RPBE": -122}, "[0 0 1]": {"PBEsol": -56, "r²SCAN": -53, "RPBE": -55}}}, "classical_rates_with_an_assumed_prefactor_of_1e13_per_s": {"at_400_°C": {"log10_of_hops_per_s": {"PBEsol": -17.7, "r²SCAN": -19.4, "RPBE": -17.0}, "factor_at_1_GPa_of_pressure": {"PBEsol": 0.66, "r²SCAN": 0.66, "RPBE": 0.63}, "range_of_the_methods_in_decades": 2.4}}}, "agreement_of_the_methods": "Each of the defect's volumes and slopes has 3 methods. Of the 7 that aren't close to zero, they agree on every sign, and their range is a median 6% of the largest size. With PBEsol on 6×6×6 k-points, the migration volume is 3.9 Å³ against 3.9, which differs by 0% of the host's volume per atom. Its dipole's components change by up to 0.3 eV and its principal values by 0.0, of at most 23.5. The barrier there is 4.05 eV against 4.09, a change of 1%.", "series_in_PBEsol": {"hydrostatic_pressure": {"volume_change_%": [-1.5, 0.0, 1.5], "pressure_GPa": [5.29, 0.0, -4.95], "lowest_form": {"mean_distance_from_B_to_its_6_nearest_Ta_Å": [2.22, 2.23, 2.24], "mean_distance_from_an_empty_site_of_C_to_its_neighbours_Å": [2.263, 2.283, 2.304]}, "saddle": {"mean_distance_from_B_to_its_1_nearest_C_Å": [1.764, 1.782, 1.796], "mean_distance_from_an_empty_site_of_C_to_its_neighbours_Å": [2.298, 2.316, 2.336]}, "barrier_eV": [4.216, 4.094, 3.969]}, "biaxial_strain_on_(0 0 1)_unless_another_is_named": {"strain_%": [-2.0, -1.0, 0.0, 1.0, 2.0], "stress_GPa": [-19.39, -9.12, 0.0, 8.07, 15.18], "volume_change_per_unit_strain": 1.68, "lowest_form": {"plane": ["(0 1 0)", "(0 1 0)", null, "(0 0 1)", "(0 0 1)"], "mean_distance_from_B_to_its_6_nearest_Ta_Å": [2.208, 2.219, 2.23, 2.243, 2.255], "mean_distance_from_an_empty_site_of_C_to_its_neighbours_Å": [2.237, 2.26, 2.283, 2.306, 2.33]}, "saddle": {"plane": ["(0 1 0)", "(0 1 0)", null, "(1 0 0)", "(1 0 0)"], "mean_distance_from_B_to_its_1_nearest_C_Å": [1.723, 1.753, 1.782, 1.784, 1.799], "mean_distance_from_an_empty_site_of_C_to_its_neighbours_Å": [2.276, 2.295, 2.316, 2.335, 2.354]}, "barrier_eV": [4.076, 4.121, 4.094, 3.865, 3.607]}, "uniaxial_stress_along_[1 0 0]_unless_another_is_named": {"strain_%": [-1.0, 0.0, 1.0], "stress_GPa": [-7.78, 0.0, 7.0], "volume_change_per_unit_strain": 0.72, "lowest_form": {"direction": ["[0 0 1]", null, "[1 0 0]"], "mean_distance_from_B_to_its_6_nearest_Ta_Å": [2.226, 2.23, 2.235], "mean_distance_from_an_empty_site_of_C_to_its_neighbours_Å": [2.273, 2.283, 2.292]}, "saddle": {"direction": ["[1 0 0]", null, "[0 1 0]"], "mean_distance_from_B_to_its_1_nearest_C_Å": [1.757, 1.782, 1.781], "mean_distance_from_an_empty_site_of_C_to_its_neighbours_Å": [2.304, 2.316, 2.325]}, "barrier_eV": [4.069, 4.094, 3.949]}}, "run_times": ["PBEsol relaxation and search for lower states of the perfect supercell, in the DFT code, 2 runs (128 atoms): 142 to 167 s each on 32 vCPUs (AMD EPYC, Intel Xeon).", "PBEsol relaxation and search for lower states, in the DFT code, 2 runs (127 atoms): 822 to 2,687 s each on 32 vCPUs (AMD EPYC, Intel Xeon).", "PBEsol relaxations and searches for lower states under strain of the perfect supercell, in the DFT code, 7 runs (128 atoms): 523 to 2,803 s each on 32 vCPUs (AMD EPYC, Intel Xeon).", "PBEsol relaxations and searches for lower states under strain, in the DFT code, 3 runs (127 atoms): 1,673 to 7,192 s each on 32 vCPUs (Intel Xeon).", "PBEsol saddle search, in the DFT code (127 atoms): 2,033 s on 32 vCPUs (Intel Xeon).", "PBEsol saddle search and search for lower states, in the DFT code (127 atoms): 1,655 s on 32 vCPUs (Intel Xeon).", "PBEsol saddle searches and searches for lower states under strain, in the DFT code, in which at least one calculation stopped for want of memory, 3 runs (127 atoms): 865 to 1,947 s each on 32 vCPUs (AMD EPYC, AMD EPYC 9755).", "PBEsol saddle searches and searches for lower states under strain, in the DFT code, 3 runs (127 atoms): 1,554 to 4,017 s each on 32 vCPUs (AMD EPYC).", "r²SCAN relaxation and search for lower states of the perfect supercell, in the DFT code (128 atoms): 275 s on 32 vCPUs (Intel Xeon).", "r²SCAN relaxation and search for lower states, in the DFT code (127 atoms): 1,108 s on 32 vCPUs (AMD EPYC).", "r²SCAN saddle search and search for lower states, in the DFT code, in which at least one calculation stopped for want of memory (127 atoms): 1,493 s on 32 vCPUs (AMD EPYC 9755).", "r²SCAN saddle search and search for lower states, in the DFT code (127 atoms): 1,859 s on 32 vCPUs (AMD EPYC).", "RPBE relaxation and search for lower states of the perfect supercell, in the DFT code (128 atoms): 136 s on 32 vCPUs (AMD EPYC).", "RPBE relaxation and search for lower states, in the DFT code (127 atoms): 519 s on 32 vCPUs (AMD EPYC).", "RPBE saddle search and search for lower states, in the DFT code, in which at least one calculation stopped for want of memory (127 atoms): 533 s on 32 vCPUs (AMD EPYC).", "RPBE saddle search and search for lower states, in the DFT code (127 atoms): 901 s on 32 vCPUs (AMD EPYC).", "PBEsol saddle search and search for lower states, in the DFT code, in which at least one calculation stopped for want of memory, 2 runs (127 atoms): 1,191 to 1,200 s each on 32 vCPUs (AMD EPYC, AMD EPYC 9755)."]}